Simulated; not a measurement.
{"formula": "Sc5Fe", "space_group": "C2/m", "property": "magnetic ground state among collinear orders", "method": {"name": "r²SCAN", "program": "dft", "known_error": "On metals of V to Ni other than oxides and halides in our tests, it told rightly whether a magnet has a net moment or is an antiferromagnet in 82 of 96, made strong magnets' net moments 14% too large on average, and gave moments to 13 of 22 that have no magnetic order. Its competing phases and elements may have used any of our builds. Put on one zero, their energies agreed within 0.13 meV per atom in nine of ten, but about one magnetic run in fifty ended in another state."}, "notes": ["The moments are spins alone, and a site's is that within a sphere whose radius is about 0.4 of its atom's shortest bond.", "A label such as Sc2 counts that element's sites, in the structure's order.", "r²SCAN puts the magnetic metals Cr, Fe and Co too low in energy beside many of their compounds, so one that has been made can seem unstable, most of all where that element is among its competing phases.", "Plain r²SCAN's moments in the antiferromagnetic metals that we tested were about right where the measured ones are large, but 1 to 2 μB too high where those are about 2 μB or less. Plain r²SCAN also gives moments, small or large, to many metals that have no magnetic order."], "caution": "Some of these results are doubtful; see the notes after them.", "structure": {"cell": {"a": 11.121, "b": 3.298, "c": 7.665, "beta": 111.2}, "sites": [["Sc", "2a", 0, 0, 0], ["Sc", "4i", 0.3364, 0, 0.2151], ["Sc", "4i", 0.3687, 0, 0.633], ["Fe", "2c", 0, 0, 0.5]], "relaxed_in": "r²SCAN", "starting_structure": "a calculated one from the Alexandria database"}, "values": {"magnetic_order": "antiferromagnetic", "kind_of_order_is_decided_in_this_method": true, "net_moment_μB_per_formula_unit": 0.0, "site_moments_μB": {"Sc2": [0.16, -0.16], "Sc3": [0.29, -0.29], "Fe": [1.37, -1.37]}, "list_of_orders": [{"order": "spins opposed in none of the Sc1–Sc1 pairs at 3.29 Å, all of the Fe–Sc1 pairs at 3.88 Å, none at 5.73 Å and all of the Fe–Fe pairs at 5.79 Å (0.7 μB on only half of the Sc)", "energy_meV_per_magnetic_atom": -22}, {"order": "spins opposed in none of the Sc1–Sc1 pairs at 3.29 Å, all of the Fe–Sc1 pairs at 3.88 Å, none at 5.73 Å and all of the Fe–Fe pairs at 5.79 Å (0.7 μB on Sc)", "energy_meV_per_magnetic_atom": -22}, {"order": "the ground state's order (spins opposed in all of the Fe–Fe pairs at 5.79 Å)", "energy_meV_per_magnetic_atom": -21}, {"order": "parallel spins on Fe (0.4 μB on Sc)", "energy_meV_per_magnetic_atom": 0}, {"order": "spins opposed in all of the Sc1–Sc1 pairs at 3.29 Å, all of the Fe–Sc1 pairs at 3.88 Å, half at 5.73 Å and half of the Fe–Fe pairs at 5.79 Å (0.2 μB on Sc and 0.9 μB on Fe)", "energy_meV_per_magnetic_atom": 84}]}, "ground_state": {"method": "r²SCAN", "program": "dft", "energy_above_hull_meV_per_atom": 92}, "notes_on_the_results": {"notes": ["By their coarse meshes of k-points, the list's energies can be several meV off.", "Spins are parallel out to 3.30 Å, and opposed in all of the Fe–Fe pairs at 5.80 Å and in none at 6.60 Å.", "This is the lowest state found from 16 collinear starts. The list's distances and energies, per Fe, are from rougher runs with fewer k-points, on the structure relaxed from parallel spins. With the two compared states relaxed and with the full k-points, this state lies 26 meV per Fe below the state whose large Fe spins are parallel. The order that is lowest in the list ends 4.2 meV per Fe above this one. The list leaves out further states, from −21 up."]}}